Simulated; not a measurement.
{"formula": "Ca3B2S6", "space_group": "C2/c", "property": "large polarons", "method": {"name": "r²SCAN, by Fröhlich's model and Feynman's solution of it, from the band masses, the Born charges and the vibrations at Γ", "program": "dft", "known_error": "In our tests on six simple semiconductors and halides, the electrons' coupling lay within 20% of the value that follows from measurements in five (listed by Devreese, arXiv:cond-mat/0004497) and was half of it in CuCl (whose measured phonon we took from memory), and holes, edges of d or f bands and compounds of Pb, Bi or Po weren't tested."}, "notes": ["Masses are in electron masses, at the polar phonons' energy from each band edge, and α is the Fröhlich coupling. The model leaves out short-range forces, which can trap a carrier whatever its α.", "Here k is in the reciprocal vectors of the cell that is given.", "The remaining notes are on the crystal's structure and ground state.", "The gap in r²SCAN is typically 20 to 30% too narrow, by our tests."], "structure": {"cell": {"a": 9.696, "b": 6.46, "c": 14.965, "beta": 103.73}, "sites": [["Ca", "4e", 0, 0.0265, 0.25], ["Ca", "8f", 0.1627, 0.479, 0.5869], ["B", "8f", 0.1392, 0.3862, 0.8655], ["S", "8f", 0.0703, 0.1878, 0.9305], ["S", "8f", 0.1102, 0.346, 0.3941], ["S", "8f", 0.226, 0.2904, 0.7793]], "relaxed_in": "r²SCAN", "starting_structure": "a guess, made by putting other elements into another crystal's structure, and relaxing or resizing it with learned potentials"}, "values": {"electron_frohlich_coupling": 3.27, "electron_polaron_binding_meV": 116, "electron_polaron_mass_m_e": 3.7, "hole_frohlich_coupling": null, "hole_polaron_binding_meV": null, "hole_polaron_mass_m_e": null, "mean_longitudinal_polar_phonon_meV": 34}, "ground_state": {"method": "r²SCAN", "program": "dft", "energy_above_hull_meV_per_atom": 35, "magnetic_order": "none"}, "notes_on_the_results": {"notes": ["ε∞ is 4.63 and ε₀ is 11.3, and 1/ε∞ − 1/ε₀, as a mean over directions, is 0.128. The longitudinal polar modes that screen most lie between 27 and 101 meV. One mean stands for them only roughly.", "Electrons, at a point near k = (0.57, 0, 0.22): the conductivity mass is 1.4, and α uses ⟨√m⟩² = 1.6. Summed over the polar modes, α is 3.27, and with a mean phonon of 34 meV the length √(ħ/2mω) is 8.4 Å. The polaron is bound by 116 meV, and its mass is 3.7. With the band's anisotropy, the coupling adds to the polaron's mass, to first order, as α = 4.47 would in a round band. By direction and band, the masses run from about 0.52 to 7.7 or more, so one mass stands for them only roughly. The band is no ellipsoid, and by a rough estimate its warping could change the polaron's mass by a tenth to a fifth.", "Holes, at a point near k = (0.38, 0, 0.33): the conductivity mass is 0.59, and α uses ⟨√m⟩² = 1.8. Summed over the polar modes, α is 3.76, and with a mean phonon of 33 meV the length √(ħ/2mω) is 7.9 Å. The polaron is bound by 131 meV, and its mass is 2.0. With the band's anisotropy, the coupling adds to the polaron's mass, to first order, as α = 5.03 would in a round band. By direction and band, the masses run from about 0.68 to 29 or more, so one mass stands for them only roughly. The conductivity mass and the polaron's mass are unsure, since they depend on how the band is interpolated and averaged between the calculated directions. None of these numbers for the holes counts as a value, since their band is so far from a parabola that the conductivity mass may be far too light. By another interpolation of the bands, summed over the whole zone with any other valleys, the conductivity mass is about 1.3 instead.", "Each band within 0.12 eV of an edge is calculated out to 0.4 Å⁻¹ from it, and interpolated smoothly between the calculated directions. The conductivity mass is from the carriers' mean squared speed in those bands, by Boltzmann's weights. Their kT is set to two fifths of the phonons' energy, so that a parabolic band's current would be carried at that energy.", "For the coupling and the range of masses, a band is taken as a parabola in each direction, which understates α and the polaron's mass where it flattens further out. Where it doesn't reach the phonons' energy, the parabola is fitted where it comes nearest to that, and is rough. In the coupling, a split-off band counts by its Boltzmann factor at 300 K, or is left out if it's over 0.04 eV away and flat in some direction. A polaron's mass is the conductivity mass times the factor that Feynman's whole solution gives for the ellipsoid that best fits its band."]}, "run_times": {"this_property": ["r²SCAN DFPT Γ-point phonons, permittivity and Born charges with their ground state (22 atoms, 36 k-points, further k-points of its own for the field's response): 94 s on 16 vCPUs (Intel Xeon).", "r²SCAN single point with band energies, 4 runs (22 atoms, 24 k-points): from 7 s (bands at 30 k-points) to 52 s (bands at 197 k-points) on 16 vCPUs, summing to 97 s.", "r²SCAN single point with band energies, 2 runs (22 atoms, 24 k-points, bands at 1 k-point): 13 to 14 s each on 4 vCPUs (Intel Xeon).", "r²SCAN single point with band energies (22 atoms, 24 k-points, bands at 394 k-points): 39 s on 16 vCPUs (Intel Xeon).", "Together these used 63 vCPU-minutes."]}}